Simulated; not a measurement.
{"series": "N (between the sites) paired with another guest in CuAl₂", "what_changes": "the other guest", "about": "These values are gathered from the members' own records, and the series may have further members that aren't given here. A pair of members is compared in the methods that have both. The methods disagree on it if two put it in opposite orders, each by more than any stated margin, and it's otherwise too close to tell if one is within that margin. Signs are counted likewise. A percentage is null where the mean size is within the margin. Agreement between methods doesn't show that they're right.", "quantities": [{"quantity": "the greatest binding energy among the forms calculated, positive where the two attract, in eV", "methods_and_checks": ["Plane-wave PAW DFT in VASP 6.6.1, at 0 K and with no zero-point energy, in one periodic supercell of the ideal crystal. The learned potential PET-MAD proposed starts, and r²SCAN relaxed them. PBEsol and RPBE are single points on those structures, scaled to each one's own volume, and might themselves prefer others. All three share r²SCAN's corrections for a denser k-mesh and for elastic images. Against five measured pairs of substitutional metals in Cu and Ag, r²SCAN's mean error is 0.03 eV (29%), and it missed our mark on their differences, so close members may be out of order. It binds six measured pairs with interstitial guests in Nb and Ta 8 to 80% too weakly, which met our mark for two interstitials, and missed it for an interstitial with a substitutional guest. Compounds haven't been checked. In three tests in Al and Cu, a larger cell moved r²SCAN's values by 0.001 to 0.08 eV (2 to 60%)."], "members": [{"member": "C (between the sites)", "note": "r²SCAN's are 3.47 Å apart. Its own record lists doubts.", "r²SCAN": 0.275, "PBEsol": 0.274, "RPBE": 0.213}, {"member": "Co (in place of Cu)", "note": "r²SCAN's are 3.81 Å apart.", "r²SCAN": 0.047, "PBEsol": 0.052, "RPBE": 0.049}, {"member": "H (between the sites)", "note": "r²SCAN's are 2.94 Å apart.", "r²SCAN": 0.134, "PBEsol": 0.098, "RPBE": 0.061}, {"member": "Mn (in place of Cu)", "note": "r²SCAN's are 3.87 Å apart. Its own record lists doubts.", "r²SCAN": 0.028, "PBEsol": 0.055, "RPBE": 0.04}, {"member": "N (between the sites)", "note": "r²SCAN's are 4.94 Å apart. Its own record lists doubts.", "r²SCAN": -0.038, "PBEsol": -0.011, "RPBE": -0.01}, {"member": "O (between the sites)", "note": "r²SCAN's are 2.65 Å apart.", "r²SCAN": 0.15, "PBEsol": 0.18, "RPBE": 0.196}, {"member": "Ru (in place of Cu)", "note": "r²SCAN's are 3.84 Å apart. Its own record lists doubts.", "r²SCAN": 0.09, "PBEsol": 0.093, "RPBE": 0.099}, {"member": "Ti (in place of Al)", "note": "r²SCAN's are 4.54 Å apart. Its own record lists doubts.", "r²SCAN": 0.075, "PBEsol": 0.099, "RPBE": 0.093}], "agreement": {"margin": 0.02, "all methods": {"on_each_member's_sign": {"agree": 7, "disagree": 0, "too_close_to_tell": 1}, "on_each_pair's_order": {"agree": 21, "disagree": 2, "too_close_to_tell": 5}}, "PBEsol against r²SCAN": {"on_each_member's_sign": {"agree": 7, "disagree": 0, "too_close_to_tell": 1}, "on_each_pair's_order": {"agree": 23, "disagree": 0, "too_close_to_tell": 5}, "mean_difference": 0.00988, "mean_absolute_difference_as_percent_of_the_mean_size": 18.3, "mean_absolute_difference_in_changes_between_members_as_percent_of_their_mean_size": 22.5}, "RPBE against r²SCAN": {"on_each_member's_sign": {"agree": 7, "disagree": 0, "too_close_to_tell": 1}, "on_each_pair's_order": {"agree": 21, "disagree": 2, "too_close_to_tell": 5}, "mean_difference": -0.0025, "mean_absolute_difference_as_percent_of_the_mean_size": 29.9, "mean_absolute_difference_in_changes_between_members_as_percent_of_their_mean_size": 43.4}}}, {"quantity": "the binding energy of the closest form calculated (r²SCAN's lowest of any within 0.15 Å of the least distance), positive where the two attract, in eV", "methods_and_checks": ["Plane-wave PAW DFT in VASP 6.6.1, at 0 K and with no zero-point energy, in one periodic supercell of the ideal crystal. The learned potential PET-MAD proposed starts, and r²SCAN relaxed them. PBEsol and RPBE are single points on those structures, scaled to each one's own volume, and might themselves prefer others. All three share r²SCAN's corrections for a denser k-mesh and for elastic images. Against five measured pairs of substitutional metals in Cu and Ag, r²SCAN's mean error is 0.03 eV (29%), and it missed our mark on their differences, so close members may be out of order. It binds six measured pairs with interstitial guests in Nb and Ta 8 to 80% too weakly, which met our mark for two interstitials, and missed it for an interstitial with a substitutional guest. Compounds haven't been checked. In three tests in Al and Cu, a larger cell moved r²SCAN's values by 0.001 to 0.08 eV (2 to 60%)."], "members": [{"member": "C (between the sites)", "note": "r²SCAN's are 2.78 Å apart. Its own record lists doubts.", "r²SCAN": -0.634, "PBEsol": -0.554, "RPBE": -0.466}, {"member": "Co (in place of Cu)", "note": "r²SCAN's are 3.16 Å apart.", "r²SCAN": -0.092, "PBEsol": -0.088, "RPBE": -0.072}, {"member": "H (between the sites)", "note": "r²SCAN's are 1.03 Å apart.", "r²SCAN": -1.184, "PBEsol": -1.05, "RPBE": -0.933}, {"member": "Mn (in place of Cu)", "note": "r²SCAN's are 2.98 Å apart. Its own record lists doubts.", "r²SCAN": -0.045, "PBEsol": -0.136, "RPBE": -0.09}, {"member": "N (between the sites)", "note": "r²SCAN's are 2.69 Å apart. Its own record lists doubts.", "r²SCAN": -0.285, "PBEsol": -0.224, "RPBE": -0.171}, {"member": "O (between the sites)", "note": "r²SCAN's are 2.65 Å apart.", "r²SCAN": 0.15, "PBEsol": 0.18, "RPBE": 0.196}, {"member": "Ru (in place of Cu)", "note": "r²SCAN's are 3.22 Å apart. Its own record lists doubts.", "r²SCAN": -0.133, "PBEsol": -0.126, "RPBE": -0.103}, {"member": "Ti (in place of Al)", "note": "r²SCAN's are 1.92 Å apart. Its own record lists doubts.", "r²SCAN": -0.001, "PBEsol": 0.099, "RPBE": 0.093}], "agreement": {"margin": 0.02, "all methods": {"on_each_member's_sign": {"agree": 7, "disagree": 0, "too_close_to_tell": 1}, "on_each_pair's_order": {"agree": 26, "disagree": 1, "too_close_to_tell": 1}}, "PBEsol against r²SCAN": {"on_each_member's_sign": {"agree": 7, "disagree": 0, "too_close_to_tell": 1}, "on_each_pair's_order": {"agree": 26, "disagree": 1, "too_close_to_tell": 1}, "mean_difference": 0.0406, "mean_absolute_difference_as_percent_of_the_mean_size": 20.1, "mean_absolute_difference_in_changes_between_members_as_percent_of_their_mean_size": 17.4}, "RPBE against r²SCAN": {"on_each_member's_sign": {"agree": 7, "disagree": 0, "too_close_to_tell": 1}, "on_each_pair's_order": {"agree": 26, "disagree": 0, "too_close_to_tell": 2}, "mean_difference": 0.0847, "mean_absolute_difference_as_percent_of_the_mean_size": 30.4, "mean_absolute_difference_in_changes_between_members_as_percent_of_their_mean_size": 23.5}}}]}